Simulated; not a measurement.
{"formula": "CoAs3", "space_group": "Im-3", "property": "the band gap in LAK, TASK, mTASK or HLE17, semilocal stand-ins for a hybrid", "method": {"name": "a meta-GGA made for gaps, starting from the crystal as relaxed in r²SCAN", "program": "VASP 6.6.1", "settings": {"functional": "LAK"}, "run_in": "LAK", "in_general": "Each meta-GGA is self-consistent on the ground state's structure and magnetic order, without spin–orbit coupling. In our tests against measured gaps, mean errors for s–p semiconductors and wide-gap insulators were: TASK +0.1 and −0.5 eV, mTASK +0.4 and +0.5, LAK −0.2 and −2.4, HLE17 −0.3 and −1.7, and r²SCAN −0.6 and −2.5. All were low for oxides with empty d shells, and TASK averaged −0.7 in oxides and fluorides. VASP gives the levels, and our own scripts find the band edges. Any check in GPAW calls Libxc through a wrapper of our own for LAK and HLE17, and makes some of its PAW files afresh."}, "structure": {"cell": {"a": 8.201}, "sites": [["Co", "8c", 0.25, 0.25, 0.25], ["As", "24g", 0, 0.1507, 0.3418]], "relaxed_in": "r²SCAN", "starting_structure": "a measured one from the Crystallography Open Database"}, "values": {"band_gap_in_LAK_in_eV": 0.44, "excess_of_the_least_direct_gap_over_the_band_gap_in_LAK_in_eV": 0.01}, "notes_on_the_results": {"notes": ["Band gap in LAK, by VASP, on the structure that r²SCAN gave: 0.44 eV, indirect, from Γ to a point near k = (0.36, 0.21, 0). The least direct gap is 0.45 eV, at Γ. Here k is in the reciprocal axes of the conventional cell.", "Band gap in r²SCAN itself, by our DFT code in the ground state: 0.18 eV, direct, at Γ."]}, "run_times": {"this_calculation": ["VASP, LAK ground state and band-edge search (16 atoms, 4×4×4 k-mesh): 8.1 min on 16 vCPUs (AMD EPYC)."]}}